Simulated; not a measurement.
{"formula": "NaGeSbO5", "space_group": "C2/c", "property": "dielectric response", "method": {"name": "r²SCAN perturbation theory, at 0 K", "program": "dft", "known_error": "In our tests against measurements, in r²SCAN, electronic permittivities of main-group and closed-shell compounds were typically 4% too high (65 crystals), and static ones under 20 were 4% off (85, mostly measured at room temperature)."}, "notes": ["The indices and the reflectance, at normal incidence, hold well below the gap and above the vibrations, and the polarisability is by Clausius and Mossotti's relation. A single permittivity is a mean over directions, and the single index and the reflectance follow from the mean electronic permittivity. The principal indices are listed lowest first, and the birefringence is their spread.", "Tensors have x along a and y in the plane of a and b, and a Born tensor is that of the atom at its site's listed position, with a row for each direction of the field. An element's sites are numbered in the structure's order.", "The listed frequencies are harmonic, at Γ and transverse, with each degenerate set given once. Stability away from Γ wasn't calculated.", "The values leave out spin–orbit coupling.", "The remaining notes are on the crystal's structure and ground state.", "The gap in r²SCAN is typically 20 to 30% too narrow, by our tests."], "caution": "The crystal's structure or ground state is in some doubt; see the notes after the results.", "values": {"static_permittivity": 9.36, "electronic_permittivity": 3.29, "ionic_permittivity": 6.07, "refractive_index": 1.81, "principal_refractive_indices": [1.784, 1.817, 1.84], "birefringence": 0.057, "reflectance_below_the_gap": 0.084, "electronic_polarisability_Å3_per_formula_unit": 10.2, "static_permittivity_tensor": [[8.55, 0, -0.9], [0, 7.83, 0], [-0.9, 0, 11.7]], "electronic_permittivity_tensor": [[3.18, 0, 0.02], [0, 3.3, 0], [0.02, 0, 3.38]], "born_charges_e": [{"site": "Na", "mean": 1.14, "tensor": [[1.2, 0, 0], [0, 1.16, 0], [-0.01, 0, 1.05]]}, {"site": "Ge", "mean": 3.38, "tensor": [[3.17, 0, 0.86], [0, 3.67, 0], [-0.16, 0, 3.3]]}, {"site": "Sb", "mean": 4.89, "tensor": [[4.68, 0.61, -0.56], [0.9, 4.7, -0.37], [0.36, 0.1, 5.29]]}, {"site": "O1", "mean": -1.92, "tensor": [[-1.58, 0, 0.75], [0, -1.45, 0], [0.61, 0, -2.73]]}, {"site": "O2", "mean": -1.83, "tensor": [[-1.47, 0.25, 0.18], [0.31, -2.3, -0.63], [0.25, -0.64, -1.72]]}, {"site": "O3", "mean": -1.91, "tensor": [[-2.26, -0.68, -0.71], [-0.65, -1.75, -0.42], [-0.65, -0.45, -1.74]]}], "infrared_active_frequencies_cm-1": [85, 135, 144, 185, 209, 228, 228, 243, 253, 273, 279, 298, 302, 357, 423, 450, 473, 513, 513, 737, 759, 765, 807, 861], "permittivity_that_each_adds": [1.34, 0.06, 0.02, 0.15, 0.18, 0.64, 0.01, 0.61, 0.4, 0.06, 0.07, 0.12, 0.82, 0.13, 0.17, 0.02, 0.28, 0.17, 0.01, 0.27, 0.26, 0.26, 0.06, 0.0], "other_optical_frequencies_cm-1": [77, 93, 142, 143, 194, 218, 238, 255, 291, 309, 337, 427, 435, 443, 503, 510, 685, 728, 742, 864, 884], "highest_polar_longitudinal_frequency_cm-1": 890}, "structure": {"cell": {"a": 6.742, "b": 8.904, "c": 7.248, "beta": 114.75}, "sites": [["Na", "4e", 0, 0.3331, 0.25], ["Ge", "4e", 0, 0.686, 0.25], ["Sb", "4a", 0, 0, 0], ["O", "4e", 0, 0.0785, 0.25], ["O", "8f", 0.1097, 0.2023, 0.6161], ["O", "8f", 0.192, 0.4368, 0.9213]], "relaxed_in": "r²SCAN", "starting_structure": "a measured one from the Crystallography Open Database"}, "ground_state": {"method": "r²SCAN", "program": "dft", "energy_above_hull_meV_per_atom": 0, "magnetic_order": "none"}, "notes_on_the_results": {"notes": ["Of the 6.07 that the ions add to the mean permittivity, 1.34 comes from the vibration at 85 cm⁻¹ (kinetic energy 89% Na), 0.82 from that at 302 cm⁻¹ (61% O and 32% Sb) and 0.64 from that at 228 cm⁻¹ (59% O, 26% Sb and 14% Ge). The polar vibrations' mean frequency, weighted by what each adds and taken over inverse squares, is 157 cm⁻¹.", "The lowest optical vibration's kinetic energy is 53% O, 36% Na and 11% Ge, and the highest one's 93% O.", "The structure's symmetry forbids piezoelectricity.", "The remaining notes are on the crystal's structure and ground state.", "Learned potentials relaxed some other structures of this formula and put them higher, and DFT didn't calculate them, so one may still be lower."]}, "run_times": {"this_property": ["r²SCAN DFPT Γ-point phonons, permittivity and Born charges with their ground state (16 atoms, 48 k-points, further k-points of its own for the field's response): 2.0 min on 4 vCPUs (Intel Xeon 6975P-C)."]}}